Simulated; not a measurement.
{"property": "binding energies and charge levels of a defect pair", "host": "α-Al₂O₃", "formula": "Al2O3", "space_group": "R-3c", "defect": "C on a site of Al next to an interstitial O", "symbol": "C_Al–O_i", "method": "The defects' values and the gaps are calculated by DFT, and not measured. The main ones are the hybrid HSE06's, with PBE0's and r²SCAN's beside them where those were obtained. The program is the DFT code, a plane-wave PAW code, at 420 eV, with one mean-value k-point in each supercell. In every functional the cell is held at r²SCAN's lattice, and the host's sites and the distances between them are r²SCAN's. At each charge r²SCAN relaxed many starts in the small cell (sites, bonds made or broken, spins and random moves), and the best of those in the main cell. HSE06 then relaxed the best few at the charges that might be stable, with further starts where a carrier might settle on one atom. PBE0, whose gap is wider, relaxed HSE06's lowest states again. Charged cells have Kumagai and Oba's correction (Phys. Rev. B 89, 195205), by our own code, with the static permittivity. Band edges are the perfect crystal's in the same functional, a hybrid's from a coarse mesh plus r²SCAN's change to a fine one, and they aren't shifted to the measured gap. As a check of the size, r²SCAN's lowest structures were relaxed again in the large cell. There is no spin–orbit coupling, dispersion term or vibrational energy. Each run's spin is collinear and fixed. Open shells with no net spin were tried only on dangling bonds in a covalent crystal, or where some moments had turned over by themselves. Holes on separate anions were mostly tried only with parallel spins, so their net spin is undecided.", "known_error": "Against 60 measured levels of pairs, most of them in Si and none a deep one in an oxide, this method's HSE06 missed by 0.09 eV on average and by at most 0.42, so close levels or spins may be in the wrong order, and 14 of the 60 came out metastable or at or beyond a band's edge. Against 18 measured binding energies HSE06 missed by 0.21 eV on average and by at most 0.74, nearly always binding too strongly. Other functionals' values weren't checked against measurements. Levels in wide-gap oxides and nitrides are probably less sure, since they move with the share of exact exchange. The large cell moved about 95% of r²SCAN's levels and bindings by 0.09 eV or less, though it tends to move a layered host's further. Searching 61 defects again, with three times the random moves, found a lower state in HSE06 for 5 of them, by 0.2 to 0.5 eV, and at 7 of 183 stable charges.", "definitions": "The two parts are nearest neighbours of their kinds of site, and an interstitial lies beside its partner or on an atom beside it. A binding energy is the separate parts' energy less the pair's, so it's positive where they attract. At a fixed charge the parts share it in the cheapest way that their counted states allow, which may leave a hole (h⁺) or an electron (e⁻) to the crystal. At a given Fermi level each has its own stable charge, and electrons come and go at that level. A neutral defect is the lowest of its neutral state and its charged ones with their carriers given to the crystal, at the band's edge or self-trapped. Each charge has the lowest sites, shape and spin that were found for it, so a level may join states on unlike sites. Levels are thermodynamic. Stable charges, structures and unlabelled values are HSE06's. A level at or just beyond an edge is of a localised state, and may lie inside the real gap, above all where HSE06's is too narrow. Another functional's values are for the same charges, from its own valence band, and may lie outside its own gap. They're left out where no such state was obtained in it, or its lowest isn't counted. A state isn't counted if a carrier has over 30% of its weight spread on the far half of the atoms, so shallow, hydrogen-like levels are missing, and such a donor or acceptor shows as charged across the gap. Nor is one in which the host breaks down at an extreme charge, by joining its anions with more holes than the parts bring or by further atoms leaving their sites, though most that have a milder charge's shape do count, as do most pairs with v_O at +2. Such states weren't searched in full. A state's energy is its cell's less the perfect cell's, with its electrons exchanged at the valence band's top and no reservoir for its atoms. Its nearest atoms are in Å from its middle. An atom's moment is the spin in its share of the cell, which can be a neighbour's dangling bond's. A small v is a vacancy.", "notes_with_values_in_HSE06_unless_they_name_another_method": ["Some of these results are doubtful; see the notes after them."], "band_gap_eV": {"HSE06": 8.11, "PBE0": 8.86, "r2SCAN": 7.14}, "binding_energies": {"at_fixed_charge": [{"reaction": "C_Al(+2) + O_i(+1) → C_Al–O_i(+3)", "doubt": "Undecided, since in HSE06 it would move by +0.8 eV with the rearranged states that aren't counted.", "binding_eV": {"HSE06": 1.3, "PBE0": 1.29, "r2SCAN": 1.11, "r2SCAN_in_the_large_cell": 1.13}}, {"reaction": "C_Al(+1) + O_i(+1) → C_Al–O_i(+2)", "binding_eV": {"HSE06": 1.39, "PBE0": 1.38, "r2SCAN": 1.24, "r2SCAN_in_the_large_cell": 1.28}}, {"reaction": "C_Al(+1) + O_i(0) → C_Al–O_i(+1)", "binding_eV": {"HSE06": 1.05, "PBE0": 1.04, "r2SCAN": 0.93, "r2SCAN_in_the_large_cell": 0.98}}, {"reaction": "C_Al(+1) + O_i(-2) → C_Al–O_i(-1)", "binding_eV": {"HSE06": 3.61, "PBE0": 3.59, "r2SCAN": 3.62, "r2SCAN_in_the_large_cell": 3.66}}, {"reaction": "C_Al(-1) + O_i(-2) → C_Al–O_i(-3)", "binding_eV": {"HSE06": 2.5, "PBE0": 2.5, "r2SCAN": 2.46, "r2SCAN_in_the_large_cell": 2.51}}, {"reaction": "C_Al(-3) + O_i(-2) → C_Al–O_i(-5)", "binding_eV": {"HSE06": -0.11, "PBE0": -0.12, "r2SCAN": -0.43, "r2SCAN_in_the_large_cell": -0.34}}, {"reaction": "C_Al(-3) + O_i(-2) + 2 e⁻ → C_Al–O_i(-7)", "binding_eV": {"HSE06": 0.73}}], "by_fermi_level_in_HSE06": [{"fermi_level": "the valence band's top", "reaction": "C_Al(+3) + O_i(+2) + 2 e⁻ → C_Al–O_i(+3)", "doubt": "Undecided, since in HSE06 it would move by +0.5 eV with the rearranged states that aren't counted.", "binding_eV": {"HSE06": 0.95}}, {"fermi_level": "mid-gap", "reaction": "C_Al(+1) + O_i(0) + 2 e⁻ → C_Al–O_i(-1)", "binding_eV": {"HSE06": 3.19}}, {"fermi_level": "the conduction band's bottom", "reaction": "C_Al(-3) + O_i(-2) + 2 e⁻ → C_Al–O_i(-7)", "binding_eV": {"HSE06": 0.73}}], "between_neutral_defects_in_HSE06": {"binding_eV": {"HSE06": 2.76}, "with_their_carriers_in_the_crystal": []}}, "stable_charges_in_HSE06": [3, 2, 1, -1, -3, -5, -7], "charge_transition_levels": [{"transition": "(+3/+2)", "above_valence_band_eV": {"HSE06": 0.51, "PBE0": 0.88, "r2SCAN": -0.13, "r2SCAN_in_the_large_cell": -0.12}, "below_conduction_band_in_HSE06_eV": 7.6}, {"transition": "(+2/+1)", "above_valence_band_eV": {"HSE06": 1.57, "PBE0": 1.95, "r2SCAN": 0.86, "r2SCAN_in_the_large_cell": 0.86}, "below_conduction_band_in_HSE06_eV": 6.54}, {"transition": "(+1/-1)", "above_valence_band_eV": {"HSE06": 2.98, "PBE0": 3.37, "r2SCAN": 2.09, "r2SCAN_in_the_large_cell": 2.1}, "below_conduction_band_in_HSE06_eV": 5.12}, {"transition": "(-1/-3)", "above_valence_band_eV": {"HSE06": 5.44, "PBE0": 5.83, "r2SCAN": 4.62, "r2SCAN_in_the_large_cell": 4.6}, "below_conduction_band_in_HSE06_eV": 2.66}, {"transition": "(-3/-5)", "above_valence_band_eV": {"HSE06": 7.39, "PBE0": 7.78, "r2SCAN": 6.65, "r2SCAN_in_the_large_cell": 6.63}, "below_conduction_band_in_HSE06_eV": 0.71}, {"transition": "(-5/-7)", "above_valence_band_eV": {"HSE06": 7.69, "PBE0": 8.06, "r2SCAN": 6.82, "r2SCAN_in_the_large_cell": 6.81}, "below_conduction_band_in_HSE06_eV": 0.42}], "levels_of_metastable_charges_between": [{"transition": "(+1/0)", "above_valence_band_eV": {"HSE06": 3.04, "r2SCAN": 1.92}, "below_conduction_band_in_HSE06_eV": 5.07}, {"transition": "(0/-1)", "above_valence_band_eV": {"HSE06": 2.93, "r2SCAN": 2.27}, "below_conduction_band_in_HSE06_eV": 5.18}, {"transition": "(-1/-2)", "above_valence_band_eV": {"HSE06": 6.14, "r2SCAN": 5.11}, "below_conduction_band_in_HSE06_eV": 1.97}, {"transition": "(-2/-3)", "above_valence_band_eV": {"HSE06": 4.74, "r2SCAN": 4.14}, "below_conduction_band_in_HSE06_eV": 3.36}, {"transition": "(-3/-4)", "above_valence_band_eV": {"HSE06": 7.59, "r2SCAN": 6.73}, "below_conduction_band_in_HSE06_eV": 0.51}, {"transition": "(-4/-5)", "above_valence_band_eV": {"HSE06": 7.19, "r2SCAN": 6.57}, "below_conduction_band_in_HSE06_eV": 0.91}, {"transition": "(-5/-6)", "above_valence_band_eV": {"HSE06": 8.06, "r2SCAN": 7.01}, "below_conduction_band_in_HSE06_eV": 0.05}, {"transition": "(-6/-7)", "above_valence_band_eV": {"HSE06": 7.32, "r2SCAN": 6.63}, "below_conduction_band_in_HSE06_eV": 0.79}], "parts_alone": {"C_Al": {"stable_charges_in_HSE06": [3, 2, 1, 0, -1, -3], "charge_transition_levels": [{"transition": "(+3/+2)", "above_valence_band_eV": {"HSE06": 0.26, "PBE0": 0.63, "r2SCAN": -0.33, "r2SCAN_in_the_large_cell": -0.34}, "below_conduction_band_in_HSE06_eV": 7.85}, {"transition": "(+2/+1)", "above_valence_band_eV": {"HSE06": 0.6, "PBE0": 0.98, "r2SCAN": 0.0, "r2SCAN_in_the_large_cell": 0.03}, "below_conduction_band_in_HSE06_eV": 7.51}, {"transition": "(+1/0)", "above_valence_band_eV": {"HSE06": 4.75, "PBE0": 5.13, "r2SCAN": 3.79, "r2SCAN_in_the_large_cell": 3.77}, "below_conduction_band_in_HSE06_eV": 3.36}, {"transition": "(0/-1)", "above_valence_band_eV": {"HSE06": 5.03, "PBE0": 5.42, "r2SCAN": 4.3, "r2SCAN_in_the_large_cell": 4.29}, "below_conduction_band_in_HSE06_eV": 3.08}, {"transition": "(-1/-3)", "above_valence_band_eV": {"HSE06": 6.09, "PBE0": 6.47, "r2SCAN": 5.21, "r2SCAN_in_the_large_cell": 5.21}, "below_conduction_band_in_HSE06_eV": 2.02}], "levels_of_metastable_charges_between": [{"transition": "(-1/-2)", "above_valence_band_eV": {"HSE06": 6.22, "PBE0": 6.6, "r2SCAN": 5.25, "r2SCAN_in_the_large_cell": 5.25}, "below_conduction_band_in_HSE06_eV": 1.89}, {"transition": "(-2/-3)", "above_valence_band_eV": {"HSE06": 5.96, "PBE0": 6.34, "r2SCAN": 5.16, "r2SCAN_in_the_large_cell": 5.16}, "below_conduction_band_in_HSE06_eV": 2.15}]}, "O_i": {"stable_charges_in_HSE06": [2, 1, 0, -2], "charge_transition_levels": [{"transition": "(+2/+1)", "above_valence_band_eV": {"HSE06": 0.1, "PBE0": 0.47, "r2SCAN": -0.36, "r2SCAN_in_the_large_cell": -0.35}, "below_conduction_band_in_HSE06_eV": 8.01}, {"transition": "(+1/0)", "above_valence_band_eV": {"HSE06": 1.23, "PBE0": 1.6, "r2SCAN": 0.55, "r2SCAN_in_the_large_cell": 0.56}, "below_conduction_band_in_HSE06_eV": 6.88}, {"transition": "(0/-2)", "above_valence_band_eV": {"HSE06": 4.26, "PBE0": 4.64, "r2SCAN": 3.44, "r2SCAN_in_the_large_cell": 3.44}, "below_conduction_band_in_HSE06_eV": 3.84}], "levels_of_metastable_charges_between": [{"transition": "(0/-1)", "above_valence_band_eV": {"HSE06": 4.68, "PBE0": 5.07, "r2SCAN": 3.72, "r2SCAN_in_the_large_cell": 3.72}, "below_conduction_band_in_HSE06_eV": 3.42}, {"transition": "(-1/-2)", "above_valence_band_eV": {"HSE06": 3.84, "PBE0": 4.22, "r2SCAN": 3.16, "r2SCAN_in_the_large_cell": 3.16}, "below_conduction_band_in_HSE06_eV": 4.27}]}}, "states": [{"method": "HSE06", "charge": 5, "stable_for_fermi_levels_eV": null, "net_spin_μB": 2, "structure": "One O lies between the sites, with 2 O at 1.40 Å and 1 Al at 2.16 Å. One C lies 0.78 Å from a 6-fold site of Al, with 3 O at 1.29 Å. Those two atoms are 4.13 Å apart. Its largest moments, in μB, are 0.64 on O, 0.56 on O, 0.30 on O and 0.25 on O.", "energy_eV": {"HSE06": -270.089}, "of_which_Kumagai_Oba_correction_eV": 3.962}, {"method": "HSE06", "charge": 4, "stable_for_fermi_levels_eV": null, "net_spin_μB": 1, "structure": "One C lies 0.88 Å from a 6-fold site of Al, with 3 O at 1.29 to 1.30 Å. One O lies between the sites, with 2 O at 1.40 to 1.44 Å and 1 Al at 1.95 Å. Those two atoms are 2.42 Å apart. Of the host's other atoms, these have drawn apart: O–Al from 1.97 to 2.60 Å, Al–O from 1.97 to 2.68 Å and Al–O from 1.97 to 2.69 Å. Its largest moments, in μB, are 0.79 on O.", "energy_eV": {"HSE06": -271.678}, "of_which_Kumagai_Oba_correction_eV": 2.611}, {"method": "HSE06", "charge": 3, "stable_for_fermi_levels_eV": [0.0, 0.51], "net_spin_μB": 2, "structure": "One C lies 0.85 Å from a 6-fold site of Al, with 4 O at 1.34 to 1.42 Å. One O lies 0.65 Å from a 6-fold site of Al, with 1 O at 1.38 Å and 1 C at 1.42 Å. Those two atoms are 1.42 Å apart. Its largest moments, in μB, are 0.76 on O, 0.68 on O and 0.26 on O.", "energy_eV": {"HSE06": -271.885}, "of_which_Kumagai_Oba_correction_eV": 1.528, "nearest_atoms": ["C -0.28 0.57 -0.33", "O 0.28 -0.57 0.33", "O -0.68 1.45 0.61", "O 0.68 1.15 -1.11", "O -0.67 -1.46 0.77", "O -1.24 0.07 -1.19", "O 2.24 -0.10 0.88", "O 1.10 -1.34 -1.51", "Al 0.22 2.92 -0.45", "Al 0.27 -0.02 -2.77"], "next_state_found": {"method": "HSE06", "higher_by_eV": {"HSE06": 0.28}, "net_spin_μB": 2, "structure": "One O lies 0.65 Å from a 6-fold site of Al, with 1 O at 1.40 Å and 1 C at 1.41 Å. One C lies 0.78 Å from a 6-fold site of Al, with 4 O at 1.35 to 1.41 Å. Those two atoms are 1.41 Å apart. Its largest moments, in μB, are 0.72 on O, 0.72 on O and 0.19 on O."}}, {"method": "HSE06", "charge": 2, "stable_for_fermi_levels_eV": [0.51, 1.57], "net_spin_μB": 1, "structure": "One O lies 0.77 Å from a 6-fold site of Al, with 1 O at 1.40 Å and 1 C at 1.41 Å. One C lies 0.84 Å from a 6-fold site of Al, with 4 O at 1.36 to 1.41 Å. Those two atoms are 1.41 Å apart. Of the host's other atoms, these have drawn apart: Al–O from 1.86 to 2.44 Å. Its largest moments, in μB, are 0.75 on O.", "energy_eV": {"HSE06": -271.377}, "of_which_Kumagai_Oba_correction_eV": 0.678, "nearest_atoms": ["O -0.54 0.04 0.45", "C 0.54 -0.04 -0.45", "O 1.61 -0.16 0.38", "O 0.56 1.02 -1.34", "O 0.54 -1.18 -1.26", "O -1.06 1.33 0.57", "O -1.33 -1.87 0.63", "Al 2.31 -1.65 -0.67", "O -1.78 -0.24 -1.72"], "next_state_found": {"method": "HSE06", "higher_by_eV": {"HSE06": 0.18}, "net_spin_μB": 1, "structure": "One O lies 0.77 Å from a 6-fold site of Al, with 1 O at 1.40 Å and 1 C at 1.42 Å. One C lies 0.80 Å from a 6-fold site of Al, with 4 O at 1.37 to 1.42 Å. Those two atoms are 1.42 Å apart. Its largest moments, in μB, are 0.71 on O and 0.11 on O."}}, {"method": "HSE06", "charge": 1, "stable_for_fermi_levels_eV": [1.57, 2.98], "net_spin_μB": 0, "structure": "One C lies 0.82 Å from a 6-fold site of Al, with 4 O at 1.37 to 1.40 Å. One O lies 0.79 Å from a 6-fold site of Al, with 1 C at 1.39 Å and 1 O at 1.41 Å. Those two atoms are 1.39 Å apart. Of the host's other atoms, these have drawn apart: Al–O from 1.86 to 2.46 Å.", "energy_eV": {"HSE06": -269.811}, "of_which_Kumagai_Oba_correction_eV": 0.176, "nearest_atoms": ["C -0.22 0.50 -0.43", "O 0.22 -0.50 0.43", "O -0.63 1.51 0.40", "O -1.17 0.02 -1.33", "O 0.75 1.09 -1.26", "O -0.69 -1.56 0.59", "O 2.36 -0.14 0.65", "Al 0.31 2.85 -0.66", "O 1.13 -1.37 -1.72"], "next_state_found": {"method": "HSE06", "higher_by_eV": {"HSE06": 0.09}, "net_spin_μB": 0, "structure": "One C lies 0.75 Å from a 6-fold site of Al, with 4 O at 1.38 to 1.43 Å. One O lies 0.78 Å from a 6-fold site of Al, with 1 C at 1.39 Å and 1 O at 1.41 Å. Those two atoms are 1.39 Å apart."}}, {"method": "HSE06", "charge": 0, "stable_for_fermi_levels_eV": null, "net_spin_μB": 1, "structure": "One O lies 0.79 Å from a 6-fold site of Al, with 1 C at 1.19 Å and 4 O at 1.84 to 2.26 Å. One C lies 0.93 Å from a 6-fold site of Al, with 3 O at 1.19 to 1.34 Å. Those two atoms are 1.19 Å apart. Its largest moments, in μB, are 0.59 on O and 0.25 on O.", "energy_eV": {"HSE06": -266.772}, "of_which_Kumagai_Oba_correction_eV": 0}, {"method": "HSE06", "charge": -1, "stable_for_fermi_levels_eV": [2.98, 5.44], "net_spin_μB": 0, "structure": "One O lies 0.64 Å from a 6-fold site of Al, with 1 C at 1.16 Å and 6 O at 2.11 to 2.73 Å. One C lies 0.89 Å from a 6-fold site of Al, with 3 O at 1.16 to 1.38 Å. Those two atoms are 1.16 Å apart.", "energy_eV": {"HSE06": -263.847}, "of_which_Kumagai_Oba_correction_eV": 0.15, "nearest_atoms": ["O -0.48 0.16 -0.28", "C 0.48 -0.16 0.28", "O 1.66 0.14 -0.27", "O 0.52 -0.95 1.42", "O -1.27 -1.77 -0.61", "O -1.48 2.02 -0.52", "O 0.52 1.59 1.81", "O -1.85 0.27 1.84", "Al 2.10 1.68 0.93"], "next_state_found": {"method": "HSE06", "higher_by_eV": {"HSE06": 0.3}, "net_spin_μB": 0, "structure": "One O lies 0.53 Å from a 6-fold site of Al, with 1 C at 1.16 Å, 5 O at 2.01 to 2.26 Å and 1 Al at 2.18 Å. One C lies 0.82 Å from a 6-fold site of Al, with 3 O at 1.16 to 1.37 Å. Those two atoms are 1.16 Å apart."}}, {"method": "HSE06", "charge": -2, "stable_for_fermi_levels_eV": null, "net_spin_μB": 1, "structure": "One O lies between the sites, with 1 C at 1.15 Å, 6 O at 2.15 to 2.42 Å and 2 Al at 2.40 to 2.68 Å. One C lies 0.80 Å from a 6-fold site of Al, with 2 O at 1.15 to 1.34 Å. Those two atoms are 1.15 Å apart. Its largest moments, in μB, are 0.61 on C and 0.12 on O.", "energy_eV": {"HSE06": -257.707}, "of_which_Kumagai_Oba_correction_eV": 0.615}, {"method": "HSE06", "charge": -3, "stable_for_fermi_levels_eV": [5.44, 7.39], "net_spin_μB": 0, "structure": "One O lies between the sites, with 1 C at 1.23 Å, 2 Al at 1.93 to 2.03 Å and 6 O at 2.05 to 2.45 Å. One C lies 0.60 Å from a 4-fold site of O, with 2 O at 1.23 to 1.27 Å and 1 Al at 1.86 Å. A 6-fold site of Al is empty, 2.32 Å from the O and 1.74 Å from the C. Those two atoms are 1.23 Å apart. Of the host's other atoms, these have drawn apart: Al–O from 1.97 to 2.79 Å.", "energy_eV": {"HSE06": -252.963}, "of_which_Kumagai_Oba_correction_eV": 1.405, "nearest_atoms": ["O -0.25 1.06 0.14", "C 0.57 0.20 -0.19", "O 0.45 -0.07 -1.43", "Al 2.13 -0.06 0.80", "Al -0.51 1.58 -1.70", "O 0.47 -2.88 -0.83", "O -2.13 -1.05 -0.83", "Al -0.32 1.44 2.13", "O -1.09 -2.62 1.55", "O -1.31 -0.03 1.76", "O 1.25 -1.32 1.65", "O -2.20 1.49 -0.95", "O 1.49 1.62 1.54", "O 0.43 3.06 -0.85", "O -1.26 2.90 1.40", "Al 2.10 0.12 -2.19", "Al -0.34 -1.31 2.60", "O 2.77 1.38 -0.84", "Al -0.31 -3.81 0.53"], "next_state_found": {"method": "HSE06", "higher_by_eV": {"HSE06": 0.22}, "net_spin_μB": 0, "structure": "One C lies between the sites, with 1 O at 1.12 Å. One O lies on a 6-fold site of Al, with 1 C at 1.12 Å, 6 O at 2.27 to 2.31 Å and 4 Al at 2.58 to 2.70 Å. Those two atoms are 1.12 Å apart."}}, {"method": "HSE06", "charge": -4, "stable_for_fermi_levels_eV": null, "net_spin_μB": 1, "structure": "One O lies between the sites, with 1 C at 1.35 Å, 3 Al at 1.88 to 2.26 Å and 5 O at 2.11 to 2.44 Å. One C lies 0.70 Å from a 4-fold site of O, with 2 O at 1.34 to 1.35 Å and 1 Al at 1.86 Å. A 6-fold site of Al is empty, 2.25 Å from the O and 1.45 Å from the C. Those two atoms are 1.35 Å apart. Of the host's other atoms, these have drawn apart: Al–O from 1.97 to 2.75 Å. Its largest moments, in μB, are 0.67 on C.", "energy_eV": {"HSE06": -245.37}, "of_which_Kumagai_Oba_correction_eV": 2.55}, {"method": "HSE06", "charge": -5, "stable_for_fermi_levels_eV": [7.39, 7.69], "net_spin_μB": 0, "structure": "One O lies between the sites, with 1 C at 1.42 Å, 2 Al at 1.76 to 1.77 Å and 3 O at 2.15 to 2.26 Å. One C lies 0.60 Å from a 4-fold site of O, with 2 O at 1.39 to 1.42 Å and 2 Al at 1.87 to 1.89 Å. A 6-fold site of Al is empty, 2.91 Å from the O and 4.14 Å from the C. Those two atoms are 1.42 Å apart. Of the host's other atoms, these have drawn apart: Al–O from 1.97 to 2.83 Å, Al–O from 1.97 to 2.88 Å, Al–O from 1.97 to 2.66 Å and O–Al from 1.86 to 2.76 Å.", "energy_eV": {"HSE06": -238.177}, "of_which_Kumagai_Oba_correction_eV": 3.994, "nearest_atoms": ["O 0.58 -0.16 0.26", "C 1.26 -1.28 -0.27", "O 1.29 -0.93 -1.61", "Al 0.17 0.46 -1.34", "Al 0.52 0.03 2.02", "Al 0.31 -2.84 0.11", "Al 2.92 -1.40 0.65", "O -1.40 -0.16 -1.01", "O -0.78 2.92 -0.88", "O -3.65 1.59 -0.88", "O -2.62 0.12 1.45", "O -2.62 2.80 1.48", "O -0.28 1.59 1.57", "O -0.44 -1.66 1.59", "O 2.41 0.20 1.53", "O 1.36 1.77 -0.89", "Al -1.83 1.45 2.47", "O 2.03 -2.78 1.56", "Al 2.89 -1.14 -2.27"], "next_state_found": {"method": "HSE06", "higher_by_eV": {"HSE06": 0.04}, "net_spin_μB": 0, "structure": "One O lies between the sites, with 1 C at 1.44 Å, 2 Al at 1.79 to 1.81 Å and 3 O at 2.14 to 2.33 Å. One C lies 0.69 Å from a 4-fold site of O, with 2 O at 1.39 to 1.44 Å and 2 Al at 1.86 to 1.88 Å. A 6-fold site of Al is empty, 2.59 Å from the O and 3.16 Å from the C. Those two atoms are 1.44 Å apart. Of the host's other atoms, these have drawn apart: Al–O from 1.97 to 2.77 Å, O–Al from 1.86 to 2.74 Å, Al–O from 1.97 to 2.76 Å and Al–O from 1.86 to 2.64 Å."}}, {"method": "HSE06", "charge": -6, "stable_for_fermi_levels_eV": null, "net_spin_μB": 1, "structure": "One O lies between the sites, with 3 Al at 1.74 to 1.78 Å and 1 O at 2.21 Å. One O lies between the sites, with 1 C at 1.40 Å, 2 Al at 1.79 to 1.85 Å and 2 O at 2.21 to 2.32 Å. One C lies 0.32 Å from a 4-fold site of O, with 1 O at 1.40 Å and 3 Al at 1.90 to 2.12 Å. One O lies between the sites, with 4 Al at 1.79 to 1.90 Å and 3 O at 2.19 to 2.30 Å. A 6-fold site of Al is empty, 2.09 Å from the O, 2.02 Å from the O and 2.07 Å from the C. A 4-fold site of O is empty, 1.22 Å from the O, 3.29 Å from the O and 2.39 Å from the C. The two empty sites are 1.97 Å apart. Of the host's other atoms, these have drawn apart: Al–O from 1.97 to 2.65 Å, Al–O from 1.97 to 2.65 Å and Al–O from 1.97 to 2.58 Å. Its largest moments, in μB, are 0.64 on C and 0.15 on O.", "energy_eV": {"HSE06": -230.121}, "of_which_Kumagai_Oba_correction_eV": 5.296}, {"method": "HSE06", "charge": -7, "stable_for_fermi_levels_eV": [7.69, 8.11], "net_spin_μB": 0, "structure": "One O lies between the sites, with 3 Al at 1.71 to 1.77 Å. One O lies between the sites, with 1 C at 1.49 Å, 2 Al at 1.80 to 1.83 Å and 1 O at 2.17 Å. One C lies 0.39 Å from a 4-fold site of O, with 1 O at 1.49 Å and 4 Al at 1.93 to 1.99 Å. One O lies between the sites, with 4 Al at 1.80 to 1.89 Å and 2 O at 2.18 to 2.24 Å. A 6-fold site of Al is empty, 2.15 Å from the O, 1.83 Å from the O and 2.17 Å from the C. A 4-fold site of O is empty, 1.27 Å from the O, 3.16 Å from the O and 2.41 Å from the C. The two empty sites are 1.97 Å apart. Of the host's other atoms, these have drawn together: Al–Al from 3.22 to 2.60 Å. Of the host's other atoms, these have drawn apart: Al–O from 1.97 to 2.60 Å, O–Al from 1.97 to 2.94 Å, Al–O from 1.97 to 2.69 Å, Al–O from 1.97 to 2.68 Å and Al–O from 1.97 to 2.56 Å, and 2 more pairs.", "energy_eV": {"HSE06": -222.803}, "of_which_Kumagai_Oba_correction_eV": 7.256, "nearest_atoms": ["O -1.52 -0.14 -0.67", "O 1.99 -0.56 -0.45", "C 1.01 -1.01 0.57", "O -1.08 0.90 1.26", "Al -0.97 -0.88 0.76", "Al -1.55 1.59 -0.34", "Al -1.68 -0.78 -2.28", "Al 2.50 -0.90 -2.14", "Al 2.87 -0.97 1.10", "Al 0.71 0.60 1.68", "Al -1.67 1.57 2.92", "Al 0.55 -2.48 -0.61", "O -0.56 1.91 -1.86", "O 2.27 0.80 -2.12", "O -0.05 -1.41 -2.00", "O 0.06 2.06 2.71", "O 1.32 1.84 0.49", "O -2.94 0.55 -2.28", "O 3.92 0.50 0.36", "Al 2.72 1.69 -0.60", "O -2.82 0.24 2.75", "O -0.44 -1.06 2.57", "O -3.69 -0.88 0.29", "O 2.02 -2.61 -1.91", "O -1.07 3.32 0.34"], "next_state_found": {"method": "HSE06", "higher_by_eV": {"HSE06": 0.03}, "net_spin_μB": 0, "structure": "One O lies between the sites, with 3 Al at 1.81 to 1.82 Å and 3 O at 2.17 to 2.36 Å. One O lies between the sites, with 4 Al at 1.80 to 1.92 Å and 3 O at 2.17 to 2.27 Å. One C lies 0.62 Å from a 4-fold site of O, with 1 O at 1.48 Å and 4 Al at 1.89 to 2.01 Å. A 6-fold site of Al is empty, 3.96 Å from the O, 3.06 Å from the O and 6.28 Å from the C. A 4-fold site of O is empty, 1.15 Å from the O, 1.08 Å from the O and 3.94 Å from the C. The two empty sites are 3.56 Å apart. Of the host's other atoms, these have drawn together: Al–Al from 3.50 to 2.90 Å and Al–Al from 3.22 to 2.41 Å. Of the host's other atoms, these have drawn apart: Al–O from 1.97 to 2.91 Å, Al–O from 1.97 to 2.89 Å, O–Al from 1.97 to 2.85 Å and Al–O from 1.97 to 2.73 Å."}}], "search": {"charges_tried": [-8, -7, -6, -5, -4, -3, -2, -1, 0, 1, 2, 3, 4, 5], "r2SCAN_relaxations_in_the_small_cell": 978, "r2SCAN_relaxations_in_the_main_cell": 120, "HSE06_relaxations": 52}, "host_crystal": {"lattice": "relaxed in r²SCAN", "primitive_cell_Å": ["-4.7587 0.0000 0.0000", "2.3794 -4.1212 0.0000", "-2.3794 1.3737 4.3315"], "atoms_Å": ["Al -4.7587 0.0000 1.9243", "Al 0.0000 -2.7474 2.4072", "Al -2.3794 -1.3737 0.2415", "Al -2.3794 -1.3737 4.0901", "O -3.3008 0.0000 3.2487", "O -1.4579 -2.7474 1.0829", "O -3.1083 -2.8586 3.2487", "O -1.6504 0.1112 1.0829", "O -0.7289 -1.2626 3.2487", "O -4.0298 -1.4849 1.0829"], "static_permittivity_in_r2SCAN_xx_yy_zz": [9.3, 9.3, 11.3], "supercells": {"small": {"atoms": 80, "nearest_image_Å": 9.5}, "main": {"atoms": 190, "nearest_image_Å": 12.7, "matrix": [[-2, -3, -1], [0, 2, -1], [3, 0, -1]], "k_point": [0.23, -0.23, -0.25]}, "large": {"atoms": 380, "nearest_image_Å": 16.1}}}, "notes_on_the_results": {"notes_with_values_in_HSE06_unless_they_name_another_method": ["C_Al–O_i(-5) has more electrons than such parts usually hold, near the conduction band, so some may be the host's own.", "C_Al–O_i(-5) has a charge correction of 4.0 eV, so its energy is less sure.", "C_Al–O_i(-5) fits a point charge poorly, so its correction may be off by 0.2 eV, by a rough estimate.", "C_Al–O_i(-7) was, in r²SCAN, 0.63 eV lower with its parts further apart, which isn't counted.", "C_Al–O_i(-7) has more of the host's atoms off their sites than at -1, so its further carriers may be held by the rearranged host as much as by the defect.", "C_Al–O_i(-7) has more electrons than such parts usually hold, near the conduction band, so some may be the host's own.", "C_Al–O_i(-7) has a charge correction of 7.3 eV, so its energy is less sure.", "C_Al–O_i(-7) fits a point charge poorly, so its correction may be off by 0.5 eV, by a rough estimate.", "C_Al–O_i(+3) has a state in which atoms of the host have joined or left their sites, which isn't counted, whether the host or a guest holds the further holes. It would lie under the less positive charges for a Fermi level below 1.27 eV. The state that is given lies 0.77 eV above it.", "C_Al–O_i(+5) has a state in which atoms of the host have joined or left their sites, which isn't counted, whether the host or a guest holds the further holes. It would lie under the less positive charges for a Fermi level below 0.08 eV.", "C_Al(-3) has another spin within 0.1 eV, so its spin is undecided.", "C_Al(-3) has more of the host's atoms off their sites than at +1, so its further carriers may be held by the rearranged host as much as by the defect.", "C_Al(-5) has a state in which atoms of the host have left their sites, which isn't counted, whether the host or a guest holds the further electrons. It would lie under the more positive charges for a Fermi level above 6.60 eV.", "C_Al(-4) has a state in which atoms of the host have left their sites, which isn't counted, whether the host or a guest holds the further electrons. It would lie under the more positive charges for a Fermi level above 6.11 eV.", "O_i(+2) has another spin within 0.1 eV, so its spin is undecided.", "O_i(+2) has a state in which atoms of the host have joined or left their sites to take the further holes, which isn't counted. It would lie under the less positive charges for a Fermi level below 0.34 eV. The state that is given lies 0.24 eV above it."]}, "run_times": ["search of many r²SCAN relaxations, four at a time, in the small cell, 19 runs (80 to 81 atoms): 521 to 1,901 s each on 16 vCPUs (AMD EPYC).", "r²SCAN relaxation, in the main cell, 121 runs: 32 to 330 s each on 8 vCPUs (AMD EPYC, Intel Xeon).", "HSE06 band edges, in the primitive cell (10 atoms): 9 s on 32 vCPUs (AMD EPYC).", "r²SCAN band edges, in the primitive cell, 2 runs (10 atoms): 8 to 29 s each on 32 vCPUs (AMD EPYC).", "HSE06 relaxation, in the main cell, 53 runs: 5 to 17 s each on one H100.", "r²SCAN relaxation, in the large cell: 32 s on 32 vCPUs (AMD EPYC).", "r²SCAN relaxation, in the large cell, 7 runs: 5 to 9 s each on one H100.", "PBE0 relaxation, in the main cell, 8 runs: 5 to 7 s each on one H100.", "PBE0 band edges, in the primitive cell (10 atoms): 10 s on 32 vCPUs (AMD EPYC)."]}